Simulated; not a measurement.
{"step": "(Cp)* → cyclo[CCHCHCHCH]* + H*", "abbreviations": {"Cp": "cyclopentadienyl, C5H5"}, "face": "Ni₂Al₃(10-11)", "about": "Part of a network of reactions for the thermal atomic layer deposition of Ni2Al3 on itself. The slab was cut from the crystal at rev-vdW-DF2's lattice (a = 4.023, c = 4.895 Å), and is 8.5 Å thick, with its lowest 56% of atoms held and Al outermost. In rev-vdW-DF2 it had the lowest surface energy of 27 endings of 9 low-index faces that aren't polar, each in its smallest cell, at chemical potentials midway between those of the film's equilibria with its two neighbouring solids. In rev-vdW-DF2's tests of this slab with Cl, CO and an adatom, a finer k-mesh than the energies' moved an energy of adsorption by up to 0.01 eV (0.9%), a wider cell (where the site was the same) by 0.01 eV (0.9%), and more held layers by 0.04 eV (2.9%), where the percentages are of those energies' mean size.", "method": "Plane-wave PAW DFT in our DFT code. rev-vdW-DF2 made the structures and vibrations, from starts that learned potentials proposed, and r²SCAN+rVV10, optB88-vdW and RPBE are single points on those structures. optB88-vdW is close kin to rev-vdW-DF2, so their agreement shows little, and RPBE has no dispersion, so it binds large fragments too weakly. A star marks what is adsorbed. Each fragment is alone in its cell on a clean face, where a film that grows is crowded and rough. Energies are electronic, with no zero-point energy unless they say so. The slab is Al60Ni30, with its lowest 50 atoms held, in a cell of 1.21 nm² by 25 Å, with a dipole correction. Its k-mesh is 2×2 shifted for structures and 3×3 for energies, which are extrapolated from a Gaussian smearing of 0.2 eV. Each energy had a search for lower electronic states. rev-vdW-DF2's also tested for a magnet, and the other methods have spin only where it found one. Wavenumbers are with the slab held still, so by the reduced mass the stretch of a bond to one of its atoms is too low, by up to about half where that atom is much the lighter. Reactants and products are each at their lowest found, and apart, from runs that aren't among those timed here. Atoms count as bonded within 1.22 times the sum of their covalent radii plus 0.1 Å, and hollows of different stacking aren't told apart.", "search": "The learned potential PET-MAD began 18 scans and 40 guesses with the bonds half made, and refined the lowest, which it also tried at 24 other places. Another learned potential climbed from 32 copies of the lowest tops. DFT tried 4 of the lowest paths, and a lower one may exist. Moves between sites and conformers are taken to be faster than the step. One calculator jumped between all these structures, which is the likely cause of any warning on its trajectory's energy.", "known_errors": ["Against 15 barriers of small molecules on Ru, Rh, Ir and NiAl, derived from measurements (three are those of functionals that match molecular beams, one of them RPBE), the mean absolute error was 0.41 eV (46% of the mean size) in rev-vdW-DF2, 0.50 (55%) in r²SCAN+rVV10, 0.35 (39%) in optB88-vdW and 0.16 (18%) in RPBE. On average rev-vdW-DF2 put the 7 from the gas 0.56 eV (77%) too low, the 5 splittings on the surface 0.29 eV (31%) too low and the 3 recombinations 0.28 eV (22%) too high. In rev-vdW-DF2, 29 differences between them of over 0.2 eV (0.87 on average) were 58% off, and 86% had the right sign. So rev-vdW-DF2 missed our pass mark (0.2 eV and 25%, with differences under 50% off and 85% right in sign). RPBE met it. Trends between faces are barely tested. No measured case had a halogen, a precursor or a large ligand, or was on Mo or a silicide.", "A random 162 steps were searched again on PET-MAD alone, about three times as hard and from another seed. In rev-vdW-DF2 its top was over 0.1 eV lower (about 14% of a typical barrier) in 24, and that much higher in 11. Only 10 of the lower ones were converged saddles that lead to the products, and those were at most 0.5 eV lower.", "As a test of the program alone, VASP made r²SCAN+rVV10 single points on the same structures for 1099 steps of smaller fragments without spin. Its barriers differed from our DFT code's by a mean 0.004 eV (0.6% of their mean size), and by at most 0.03."], "outcome": "The top is a saddle that was converged on DFT's forces, with a negative curvature along its mode. DFT relaxations from its two sides gave the structures before and after it. Those could stop at 0.05 eV/Å, so either may be a shelf and no true minimum.", "top_above_the_reactants_eV": {"rev-vdW-DF2": 1.57, "r²SCAN+rVV10": 1.54, "optB88-vdW": 1.61, "RPBE": 1.7, "range": "0.16 eV, 10% of their mean size (0.07 eV without RPBE)"}, "reaction_energy_eV": {"rev-vdW-DF2": 0.04, "r²SCAN+rVV10": 0.0, "optB88-vdW": -0.01, "RPBE": -0.03, "range": "0.07 eV, of values near zero (0.05 eV without RPBE)", "signs": "too near zero to tell"}, "rates": {"about": "By transition-state theory, at kT/h over the highest in free energy of the top and the two sides, with no tunnelling, diffusion or count of equivalent paths. Where two fragments meet, a constant is per site, and is to be multiplied by both coverages. The adsorbate's atoms vibrate harmonically on a rigid slab, with imaginary modes and those under 50 cm⁻¹ raised to that, which understates the entropy of what is loosely bound.", "°C": [200, 300, 400], "forward": {"rev-vdW-DF2_zero_point_change_to_the_top_eV": -0.16, "rev-vdW-DF2_prefactor_over_the_top_at_300_°C_per_s": "1.2e+13", "log10_rate_constant_per_s": {"rev-vdW-DF2": [-2.0, 0.7, 2.6], "r²SCAN+rVV10": [-1.6, 1.0, 2.9], "optB88-vdW": [-2.4, 0.3, 2.3], "RPBE": [-3.4, -0.5, 1.6], "range": [1.8, 1.5, 1.3], "range_without_RPBE": [0.8, 0.7, 0.6]}}, "backward": {"rev-vdW-DF2_zero_point_change_to_the_top_eV": -0.04, "rev-vdW-DF2_prefactor_over_the_top_at_300_°C_per_s": "2.9e+12", "log10_rate_constant_per_s": {"rev-vdW-DF2": [-3.4, -0.6, 1.3], "r²SCAN+rVV10": [-3.4, -0.6, 1.3], "optB88-vdW": [-4.4, -1.4, 0.6], "RPBE": [-5.5, -2.4, -0.2], "range": [2.1, 1.8, 1.5], "range_without_RPBE": [1.0, 0.8, 0.7]}}}, "in_rev-vdW-DF2": {"apart": {"(Cp)*": "C to 1 Al (×3)", "cyclo[CCHCHCHCH]*": "C to 1 Al (×3)", "H*": "H to 1 Al"}, "along_the_path": {"before": {"eV_against_the_top_on_the_structures_mesh": -0.17, "parting_C5–H6_Å": 1.19, "bonded": "C to 1 Al (×3)"}, "top": {"eV_against_the_top_on_the_structures_mesh": 0.0, "parting_C5–H6_Å": 1.53, "bonded": "C to 1 Al (×2); C to 2 Al; H to 1 Al"}, "after": {"eV_against_the_top_on_the_structures_mesh": -0.67, "parting_C5–H6_Å": 2.34, "bonded": "C to 1 Al (×3); H to 3 Al"}}, "at_the_top": {"bonds_to_the_slab_Å": {"C3–Al(s)": [2.03], "C5–Al(s)": [1.99, 2.55], "H6–Al(s)": [1.95], "C7–Al(s)": [2.05]}, "own_bonds_Å": {"C1–C3": 1.49, "C3–C5": 1.51, "C5–C7": 1.5, "C1–C9": 1.37, "C7–C9": 1.48}, "bader_charge_e": -2.4, "bader_charges_e": {"C1": -0.12, "C3": -0.56, "C5": -0.68, "C7": -0.54, "C9": -0.09}, "work_function_eV": {"clean": 3.87, "with_it": 3.73}, "largest_move_of_a_slab_atom_Å": 0.38, "wavenumbers_cm-1": "695i 96 121 218 244 286 366 566 613 710 736 758 808 836 898 930 944 999 1003 1009 1082 1164 1184 1260 1315 1470 2927 2954 3070 3090", "structure_Å": "C1 0.00 0.00 2.56; H2 0.39 -0.93 2.97; C3 -1.37 0.17 1.99; H4 -2.20 -0.07 2.68; C5 -1.33 1.58 1.47; H6 -0.58 1.15 0.20; C7 -0.14 2.29 2.03; H8 -0.33 3.17 2.67; C9 0.67 1.20 2.60; H10 1.67 1.32 3.03; Al(s) -1.71 -0.58 0.14; Al(s) -2.55 2.29 0.07; Al(s) 0.39 2.94 0.16; Al(s) 1.06 0.13 -0.05"}}, "run_times": ["a search for a fragment's poses with the learned potential PET-MAD (100 atoms): 547 s on 16 vCPUs (AMD EPYC).", "a search for a step's saddles with the learned potential PET-MAD (100 atoms): 1,373 s on 16 vCPUs (AMD EPYC).", "rev-vdW-DF2 search for a saddle and its ends in our DFT code, with the learned potential PET-MAD choosing the steps, 2 runs (100 atoms): 275 to 1,086 s each on 16 vCPUs (AMD EPYC, Intel Xeon).", "rev-vdW-DF2 relaxation of a slab in our DFT code (90 atoms): 31 s on 16 vCPUs (AMD EPYC).", "rev-vdW-DF2 single point on a slab in our DFT code, with a search for lower electronic states, 3 runs (90 to 100 atoms): 43 to 650 s each on 16 vCPUs (Intel Xeon).", "r²SCAN+rVV10 single point on a slab in our DFT code, with a search for lower electronic states, 2 runs (90 to 100 atoms): 120 to 135 s each on 16 vCPUs (AMD EPYC).", "optB88-vdW single point on a slab in our DFT code, with a search for lower electronic states, 2 runs (90 to 100 atoms): 32 to 51 s each on 16 vCPUs (AMD EPYC, Intel Xeon).", "RPBE single point on a slab in our DFT code, with a search for lower electronic states, 2 runs (90 to 100 atoms): 42 to 103 s each on 16 vCPUs (AMD EPYC, Intel Xeon).", "searches for saddles and their ends with a learned potential, and not DFT (100 atoms): 27 s on one shared H100.", "rev-vdW-DF2 force constants of an adsorbate by finite differences in our DFT code, 2 runs (100 atoms): 458 to 537 s each on 16 vCPUs (AMD EPYC, Intel Xeon)."]}